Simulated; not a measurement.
{"formula": "In3AlP4", "space_group": "P-43m", "property": "point defect", "of": {"defect": "Al on In's site"}, "method": {"name": "r²SCAN supercell at one k-point, searched from several starting structures in PBEsol, corrected for its size, and set against HSE06's band edges", "program": "VASP 6.6.1, with our DFT code for the band edges and the permittivity, and pydefect 0.10.1 for the correction", "known_error": "This sort of defect wasn't checked systematically, but donors' levels deeper than 0.1 eV were 0.4 eV from measured ones on average, and anion vacancies' 0.6 eV; formation energies were 0.5 eV off for Schottky and Frenkel pairs, nearly all in halides, and a like calculation of neutral oxygen vacancies was 0.8 eV off."}, "notes": ["An electron that might trap itself beside it wasn't sought. Only the nearest neighbours are listed, so longer bonds may be left out.", "The remaining notes are on the crystal's structure and ground state.", "The gap in r²SCAN is typically 20 to 30% too narrow, by our tests."], "caution": "Some of these results are doubtful; see the notes after them.", "values": {"host_band_gap_eV": 2.0, "stable_charges": [0], "transition_levels": [], "formation_energy_with_fermi_level_at_valence_band_top_eV": {"0": 0.06}, "formation_energy_with_fermi_level_in_mid_gap_eV": 0.06, "growth_for_these_energies": {"favours_the_defect": "most", "chemical_potentials_from_elements_at_0_K_eV": {"Al": -1.49, "In": -0.76}, "in_equilibrium_with": ["the phases into which the crystal would decompose, in its place", "solid AlP from the Materials Project"]}}, "structure": {"cell": {"a": 5.793}, "sites": [["In", "3c", 0, 0.5, 0.5], ["Al", "1a", 0, 0, 0], ["P", "4e", 0.2386, 0.2386, 0.2386]], "relaxed_in": "r²SCAN", "starting_structure": "a calculated one from the Alexandria database"}, "ground_state": {"method": "r²SCAN", "program": "our DFT code", "energy_above_hull_meV_per_atom": 9, "magnetic_order": "none"}, "notes_on_the_results": {"notes": ["Charges from +2 to −2 were calculated, in a supercell of 48 atoms whose images lie 10.0 Å apart. There, at one mean-value k-point, away from Γ, VASP relaxed 14 defect structures with PBEsol, and then, with r²SCAN, the best at each charge that the defect held. A relaxation stops, often at its first step in the second functional, once it is predicted to gain under 4 meV more in the first or 8 meV in the second, and that gain is counted. One that runs out of steps may have up to 50 meV left. The size correction (after Kumagai and Oba) uses a static permittivity of 11.7.", "Aligned by the mean electrostatic potential, HSE06's valence-band top lies 0.25 eV below r²SCAN's, and its conduction-band bottom 0.06 eV above r²SCAN's, whose gap is 1.69 eV with the supercell's settings. Unless it is said below, a deep level stays put while those edges move, so its depth changes by that edge's shift.", "The defect is neutral at every Fermi level, with no level in the gap.", "At a charge of 0, it has 4 P at 2.39 Å, where In had 4 P at 2.55 Å.", "These energies put the crystal 9 meV per atom above its competing phases of other formulas, which is within the functional's error, so it is taken as level with them, which narrows the chemical potentials' range or fixes them.", "With the Fermi level at the valence-band top, the formation energy is 1.30 eV at a charge of +2. By these runs that charge is never stable, and in a larger cell the defect may not keep it."]}, "run_times": {"this_property": ["Our DFT code, r²SCAN single point (8 atoms, 54 k-points): 5 s on 4 vCPUs (AMD EPYC).", "Our DFT code, HSE06 single point with band energies (8 atoms, 54 k-points, bands at 1 k-point): 16 s on 16 vCPUs (AMD EPYC).", "Our DFT code, r²SCAN single point with band energies (8 atoms, 5×5×5 k-mesh, bands at 4 k-points): 6 s on 4 vCPUs (AMD EPYC).", "Our DFT code, r²SCAN DFPT Γ-point phonons, permittivity and Born charges with their ground state (8 atoms, 5×5×5 k-mesh, further k-points of its own for the field's response): 20 s on 16 vCPUs (AMD EPYC).", "pydefect, finite-size charge corrections, 13 runs: 2 to 3 s each on 4 vCPUs (AMD EPYC), summing to 28 s.", "Its runs, timed or not, include those on the perfect crystal, and any on an element, but not those behind its hull of competing phases."]}}